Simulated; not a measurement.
{"formula": "Ce2U2O7", "space_group": "Fd-3m", "property": "magnetic ground state among collinear orders", "method": {"name": "r²SCAN+U (U = 1 eV on Ce and 1 eV on uranium)", "program": "dft", "known_error": "On oxides and halides of Ce and uranium we have tested it on only two measured magnets, which are too few to give its error."}, "notes": ["The moments are spins alone, and a site's is that within a sphere whose radius is about 0.4 of its atom's shortest bond.", "A label such as O2 counts that element's sites, in the structure's order.", "The values with spin–orbit coupling rest on a further run, with no atom moved and the spins started along c. All the others leave it out. A small change in Ce's spin doesn't show that the coupling matters little.", "The moments on uranium are the spins alone, without the orbital moment, which opposes the spin and is usually as large or larger. The real moments on uranium, and their order, may be quite different, or they may vanish."], "caution": "Some of these results are doubtful; see the notes after them.", "structure": {"origin_choice": 2, "cell": {"a": 11.146}, "sites": [["Ce", "16c", 0, 0, 0], ["U", "16d", 0.5, 0.5, 0.5], ["O", "8a", 0.125, 0.125, 0.125], ["O", "48f", 0.403, 0.125, 0.125]], "relaxed_in": "r²SCAN+U (U = 1 eV on Ce and 1 eV on uranium)", "starting_structure": "a calculated one from the Alexandria database"}, "values": {"magnetic_order": "ferromagnetic", "kind_of_order_is_decided_in_this_method": false, "net_moment_μB_per_formula_unit": 6.0, "magnetisation_T": 0.4, "site_moments_μB": {"Ce": 0.94, "U": 1.64, "O2": -0.03}, "with_spin_orbit": {"sizes_of_spin_moments_μB": {"Ce": 0.93, "U": 1.53}, "net_spin_moment_μB_per_formula_unit": 5.78}, "without_it_on_the_same_k_points": {"sizes_of_spin_moments_μB": {"Ce": 0.94, "U": 1.63}, "net_spin_moment_μB_per_formula_unit": 6.0}, "list_of_orders": [{"order": "parallel spins", "energy_meV_per_magnetic_atom": 0}, {"order": "spins opposed in none of the U–U pairs at 3.94 Å, half of the Ce–Ce pairs at 3.94 Å and 1/4 of the Ce–U pairs at 3.94 Å", "energy_meV_per_magnetic_atom": 0.9}, {"order": "spins opposed in none of the U–U pairs at 3.94 Å, 2/3 of the Ce–Ce pairs at 3.94 Å and half of the Ce–U pairs at 3.94 Å", "energy_meV_per_magnetic_atom": 1.9}, {"order": "Ce opposed to U (spins opposed in none of the U–U pairs at 3.94 Å, none of the Ce–Ce pairs at 3.94 Å and all of the Ce–U pairs at 3.94 Å)", "energy_meV_per_magnetic_atom": 3.9}]}, "ground_state": {"method": "r²SCAN+U", "program": "dft", "energy_above_hull_meV_per_atom": 46}, "notes_on_the_results": {"notes": ["By their coarse meshes of k-points, the list's energies can be several meV off.", "The magnetic order is undecided, since the lowest states are too close to rank with confidence. One of them has a net moment of 5.0 μB per formula unit, and the values are for another.", "This is the lowest state found from 24 collinear starts. The list's distances and energies, per Ce or U atom, are from rougher runs with fewer k-points, on the structure relaxed from parallel spins. With the two compared states relaxed and with the full k-points, the best other state lies 0.9 meV per Ce or U atom higher. The list leaves out further states, from +2.9 up.", "An order of the f orbitals shifts atoms by up to 0.02 Å, which is averaged out in the structure that is given.", "The electrons with a U may settle in several states, and this is the lowest that a search found in this cell. The orbitals with a U have less symmetry than the starting structure, and the atoms were free to follow. The moment on Ce is the spin alone, without the orbital moment, which opposes the spin and is usually larger.", "It is a half-metal, with its gap in the minority spin.", "The crystal comes out as a metal with its U, which suits insulators: a U favours moments, and an order of charges or orbitals that would open a gap can be missed.", "Spin–orbit coupling takes the ground state's density of states at the Fermi level from 0.02 to 0.06 per eV per atom."]}}